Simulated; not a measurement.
{"formula": "RbP4N7", "space_group": "Pnma", "property": "infrared spectrum", "method": {"name": "r²SCAN, from the harmonic vibrations at Γ and the Born charges", "program": "dft", "known_error": "In our tests of r²SCAN on 200 measured infrared and Raman lines of 41 crystals, half of the frequencies were within 1.6% and nine in ten within 7%, soft ones worst, but no intensity was compared with a measurement."}, "notes": ["By symmetry, the optical modes are 19Ag + 17B1g + 19B2g + 17B3g, seen in Raman spectra alone; 18B1u + 16B2u + 18B3u, seen in infrared spectra alone; and 17Au, seen in neither.", "Only a few kinds of bond are examined in naming a mode's motion, so it may also stretch others.", "The lines are at their harmonic, transverse frequencies. Stability away from Γ wasn't calculated. Intensities are areas, averaged over directions and for a mole of the formula as it's written. A relative one has the largest as 100, and is null where symmetry forbids the line. Brackets give the direction of the field that is absorbed. Only the main shares of the kinetic energy are given.", "The remaining notes are on the crystal's structure and ground state.", "The gap in r²SCAN is typically 20 to 30% too narrow, by our tests."], "caution": "The crystal's structure or ground state is in some doubt; see the notes after the results.", "structure": {"cell": {"a": 9.913, "b": 12.34, "c": 4.695}, "sites": [["Rb", "4c", 0.1476, 0.25, 0.2273], ["P", "8d", 0.0885, 0.6301, 0.2143], ["P", "8d", 0.1567, 0.4999, 0.7217], ["N", "4c", 0.3714, 0.25, 0.7967], ["N", "8d", 0.0601, 0.1005, 0.6802], ["N", "8d", 0.1137, 0.6059, 0.8842], ["N", "8d", 0.2004, 0.5439, 0.3863]], "relaxed_in": "r²SCAN", "starting_structure": "a calculated one from the Materials Project"}, "values": {"infrared_active_lines": 52, "strongest_line_cm-1": 1184, "its_intensity_km_per_mol": 3949, "total_intensity_km_per_mol": 17651, "highest_polar_longitudinal_frequency_cm-1": 1366, "lines": [{"frequency_cm-1": 79, "symmetry": "Ag", "relative_intensity": null, "raman_active": true, "kinetic_energy": "Rb 92%"}, {"frequency_cm-1": 82, "symmetry": "B2g", "relative_intensity": null, "raman_active": true, "kinetic_energy": "Rb 91%"}, {"frequency_cm-1": 89, "symmetry": "B3g", "relative_intensity": null, "raman_active": true, "kinetic_energy": "Rb 93%"}, {"frequency_cm-1": 91, "symmetry": "B3u (∥ a)", "relative_intensity": 0, "raman_active": false, "kinetic_energy": "Rb 99%"}, {"frequency_cm-1": 92, "symmetry": "Ag", "relative_intensity": null, "raman_active": true, "kinetic_energy": "Rb 98%"}, {"frequency_cm-1": 93, "symmetry": "B1u (∥ c)", "relative_intensity": 0, "raman_active": false, "kinetic_energy": "Rb 95%"}, {"frequency_cm-1": 95, "symmetry": "Au", "relative_intensity": null, "raman_active": false, "kinetic_energy": "Rb 91%"}, {"frequency_cm-1": 97, "symmetry": "B2g", "relative_intensity": null, "raman_active": true, "kinetic_energy": "Rb 99%"}, {"frequency_cm-1": 105, "symmetry": "B1g", "relative_intensity": null, "raman_active": true, "kinetic_energy": "Rb 100%"}, {"frequency_cm-1": 107, "symmetry": "B3u (∥ a)", "relative_intensity": 0, "raman_active": false, "kinetic_energy": "Rb 72%, P 16%"}, {"frequency_cm-1": 108, "symmetry": "B1u (∥ c)", "relative_intensity": 0, "raman_active": false, "kinetic_energy": "Rb 74%"}, {"frequency_cm-1": 115, "symmetry": "B2u (∥ b)", "relative_intensity": 0, "raman_active": false, "kinetic_energy": "Rb 71%, P 16%"}, {"frequency_cm-1": 123, "symmetry": "Au", "relative_intensity": null, "raman_active": false, "kinetic_energy": "P 52%, N 40%"}, {"frequency_cm-1": 124, "symmetry": "B2u (∥ b)", "relative_intensity": 0, "raman_active": false, "kinetic_energy": "P 55%, N 45%"}, {"frequency_cm-1": 135, "symmetry": "Ag", "relative_intensity": null, "raman_active": true, "kinetic_energy": "N 56%, P 42%"}, {"frequency_cm-1": 142, "symmetry": "B1g", "relative_intensity": null, "raman_active": true, "kinetic_energy": "N 71%, P 29%"}, {"frequency_cm-1": 151, "symmetry": "B2g", "relative_intensity": null, "raman_active": true, "kinetic_energy": "N 59%, P 34%"}, {"frequency_cm-1": 167, "symmetry": "Au", "relative_intensity": null, "raman_active": false, "kinetic_energy": "N 58%, P 42%"}, {"frequency_cm-1": 175, "symmetry": "B3g", "relative_intensity": null, "raman_active": true, "kinetic_energy": "N 58%, P 37%"}, {"frequency_cm-1": 177, "symmetry": "Ag", "relative_intensity": null, "raman_active": true, "kinetic_energy": "N 80%"}, {"frequency_cm-1": 182, "symmetry": "B2g", "relative_intensity": null, "raman_active": true, "kinetic_energy": "N 73%, P 26%"}, {"frequency_cm-1": 202, "symmetry": "B1g", "relative_intensity": null, "raman_active": true, "kinetic_energy": "N 74%, P 26%"}, {"frequency_cm-1": 208, "symmetry": "B3u (∥ a)", "relative_intensity": 0, "raman_active": false, "kinetic_energy": "N 54%, P 45%"}, {"frequency_cm-1": 212, "symmetry": "B1u (∥ c)", "relative_intensity": 0, "raman_active": false, "kinetic_energy": "N 63%, P 33%"}, {"frequency_cm-1": 213, "symmetry": "Ag", "relative_intensity": null, "raman_active": true, "kinetic_energy": "N 65%, P 34%"}, {"frequency_cm-1": 215, "symmetry": "B3g", "relative_intensity": null, "raman_active": true, "kinetic_energy": "N 59%, P 39%"}, {"frequency_cm-1": 221, "symmetry": "B3u (∥ a)", "relative_intensity": 0, "raman_active": false, "kinetic_energy": "N 54%, P 46%"}, {"frequency_cm-1": 227, "symmetry": "B1g", "relative_intensity": null, "raman_active": true, "kinetic_energy": "N 64%, P 36%"}, {"frequency_cm-1": 255, "symmetry": "B2u (∥ b)", "relative_intensity": 0, "raman_active": false, "kinetic_energy": "N 63%, P 37%"}, {"frequency_cm-1": 257, "symmetry": "B2g", "relative_intensity": null, "raman_active": true, "kinetic_energy": "N 53%, P 46%"}, {"frequency_cm-1": 272, "symmetry": "Ag", "relative_intensity": null, "raman_active": true, "kinetic_energy": "N 52%, P 48%"}, {"frequency_cm-1": 292, "symmetry": "B3g", "relative_intensity": null, "raman_active": true, "kinetic_energy": "N 66%, P 34%"}, {"frequency_cm-1": 295, "symmetry": "B1u (∥ c)", "relative_intensity": 0, "raman_active": false, "kinetic_energy": "N 88%"}, {"frequency_cm-1": 310, "symmetry": "Au", "relative_intensity": null, "raman_active": false, "kinetic_energy": "N 80%, P 20%"}, {"frequency_cm-1": 310, "symmetry": "B3u (∥ a)", "relative_intensity": 0, "raman_active": false, "kinetic_energy": "N 94%"}, {"frequency_cm-1": 324, "symmetry": "B3g", "relative_intensity": null, "raman_active": true, "kinetic_energy": "P 74%, N 26%"}, {"frequency_cm-1": 327, "symmetry": "B1u (∥ c)", "relative_intensity": 0, "raman_active": false, "kinetic_energy": "N 60%, P 40%"}, {"frequency_cm-1": 329, "symmetry": "B2u (∥ b)", "relative_intensity": 2, "raman_active": false, "kinetic_energy": "N 78%, P 22%"}, {"frequency_cm-1": 332, "symmetry": "B2g", "relative_intensity": null, "raman_active": true, "kinetic_energy": "P 50%, N 50%"}, {"frequency_cm-1": 336, "symmetry": "Au", "relative_intensity": null, "raman_active": false, "kinetic_energy": "N 69%, P 31%"}, {"frequency_cm-1": 339, "symmetry": "B2g", "relative_intensity": null, "raman_active": true, "kinetic_energy": "N 82%, P 18%"}, {"frequency_cm-1": 350, "symmetry": "B3g", "relative_intensity": null, "raman_active": true, "kinetic_energy": "N 69%, P 31%"}, {"frequency_cm-1": 357, "symmetry": "B1u (∥ c)", "relative_intensity": 1, "raman_active": false, "kinetic_energy": "N 95%"}, {"frequency_cm-1": 361, "symmetry": "B1g", "relative_intensity": null, "raman_active": true, "kinetic_energy": "P 70%, N 30%"}, {"frequency_cm-1": 362, "symmetry": "Ag", "relative_intensity": null, "raman_active": true, "kinetic_energy": "N 71%, P 29%"}, {"frequency_cm-1": 378, "symmetry": "B3u (∥ a)", "relative_intensity": 0, "raman_active": false, "kinetic_energy": "N 88%"}, {"frequency_cm-1": 380, "symmetry": "B1g", "relative_intensity": null, "raman_active": true, "kinetic_energy": "P 74%, N 26%"}, {"frequency_cm-1": 384, "symmetry": "Au", "relative_intensity": null, "raman_active": false, "kinetic_energy": "N 79%, P 21%"}, {"frequency_cm-1": 390, "symmetry": "B1g", "relative_intensity": null, "raman_active": true, "kinetic_energy": "N 53%, P 47%"}, {"frequency_cm-1": 391, "symmetry": "B2u (∥ b)", "relative_intensity": 0, "raman_active": false, "kinetic_energy": "N 92%"}, {"frequency_cm-1": 404, "symmetry": "B3u (∥ a)", "relative_intensity": 3, "raman_active": false, "kinetic_energy": "N 92%"}, {"frequency_cm-1": 409, "symmetry": "B1u (∥ c)", "relative_intensity": 0, "raman_active": false, "kinetic_energy": "N 68%, P 32%"}, {"frequency_cm-1": 413, "symmetry": "B2g", "relative_intensity": null, "raman_active": true, "kinetic_energy": "N 86%"}, {"frequency_cm-1": 419, "symmetry": "Ag", "relative_intensity": null, "raman_active": true, "kinetic_energy": "N 70%, P 30%"}, {"frequency_cm-1": 421, "symmetry": "Au", "relative_intensity": null, "raman_active": false, "kinetic_energy": "P 77%, N 23%"}, {"frequency_cm-1": 432, "symmetry": "B3g", "relative_intensity": null, "raman_active": true, "kinetic_energy": "P 53%, N 47%"}, {"frequency_cm-1": 445, "symmetry": "B1u (∥ c)", "relative_intensity": 1, "raman_active": false, "kinetic_energy": "N 78%, P 22%"}, {"frequency_cm-1": 455, "symmetry": "B3u (∥ a)", "relative_intensity": 3, "raman_active": false, "kinetic_energy": "N 89%"}, {"frequency_cm-1": 459, "symmetry": "B3g", "relative_intensity": null, "raman_active": true, "kinetic_energy": "N 59%, P 41%"}, {"frequency_cm-1": 460, "symmetry": "Ag", "relative_intensity": null, "raman_active": true, "kinetic_energy": "N 58%, P 42%"}, {"frequency_cm-1": 461, "symmetry": "B2u (∥ b)", "relative_intensity": 6, "raman_active": false, "kinetic_energy": "N 57%, P 42%"}, {"frequency_cm-1": 471, "symmetry": "B1g", "relative_intensity": null, "raman_active": true, "kinetic_energy": "N 50%, P 50%"}, {"frequency_cm-1": 474, "symmetry": "B2g", "relative_intensity": null, "raman_active": true, "kinetic_energy": "N 70%, P 30%"}, {"frequency_cm-1": 476, "symmetry": "Ag", "relative_intensity": null, "raman_active": true, "kinetic_energy": "N 78%, P 22%"}, {"frequency_cm-1": 477, "symmetry": "Au", "relative_intensity": null, "raman_active": false, "kinetic_energy": "P 58%, N 42%"}, {"frequency_cm-1": 479, "symmetry": "B3u (∥ a)", "relative_intensity": 17, "raman_active": false, "kinetic_energy": "N 68%, P 32%"}, {"frequency_cm-1": 480, "symmetry": "B1u (∥ c)", "relative_intensity": 18, "raman_active": false, "kinetic_energy": "N 57%, P 43%"}, {"frequency_cm-1": 488, "symmetry": "B2g", "relative_intensity": null, "raman_active": true, "kinetic_energy": "N 50%, P 50%"}, {"frequency_cm-1": 492, "symmetry": "B2u (∥ b)", "relative_intensity": 13, "raman_active": false, "kinetic_energy": "N 54%, P 46%"}, {"frequency_cm-1": 493, "symmetry": "B1u (∥ c)", "relative_intensity": 2, "raman_active": false, "kinetic_energy": "P 55%, N 45%"}, {"frequency_cm-1": 496, "symmetry": "B2u (∥ b)", "relative_intensity": 2, "raman_active": false, "kinetic_energy": "N 51%, P 49%"}, {"frequency_cm-1": 504, "symmetry": "Au", "relative_intensity": null, "raman_active": false, "kinetic_energy": "N 68%, P 32%"}, {"frequency_cm-1": 504, "symmetry": "B1g", "relative_intensity": null, "raman_active": true, "kinetic_energy": "N 62%, P 38%"}, {"frequency_cm-1": 512, "symmetry": "Ag", "relative_intensity": null, "raman_active": true, "kinetic_energy": "P 55%, N 45%"}, {"frequency_cm-1": 523, "symmetry": "B3u (∥ a)", "relative_intensity": 8, "raman_active": false, "kinetic_energy": "P 52%, N 48%"}, {"frequency_cm-1": 525, "symmetry": "B2g", "relative_intensity": null, "raman_active": true, "kinetic_energy": "N 78%, P 22%"}, {"frequency_cm-1": 557, "symmetry": "Au", "relative_intensity": null, "raman_active": false, "kinetic_energy": "P 59%, N 41%"}, {"frequency_cm-1": 570, "symmetry": "Ag", "relative_intensity": null, "raman_active": true, "kinetic_energy": "N 76%, P 24%"}, {"frequency_cm-1": 585, "symmetry": "B3g", "relative_intensity": null, "raman_active": true, "kinetic_energy": "N 64%, P 36%"}, {"frequency_cm-1": 586, "symmetry": "B1u (∥ c)", "relative_intensity": 2, "raman_active": false, "kinetic_energy": "N 57%, P 43%"}, {"frequency_cm-1": 599, "symmetry": "B1g", "relative_intensity": null, "raman_active": true, "kinetic_energy": "N 81%, P 19%"}, {"frequency_cm-1": 615, "symmetry": "B3g", "relative_intensity": null, "raman_active": true, "kinetic_energy": "N 74%, P 26%"}, {"frequency_cm-1": 620, "symmetry": "B2g", "relative_intensity": null, "raman_active": true, "kinetic_energy": "N 80%, P 20%"}, {"frequency_cm-1": 646, "symmetry": "B2u (∥ b)", "relative_intensity": 2, "raman_active": false, "kinetic_energy": "P 76%, N 24%"}, {"frequency_cm-1": 658, "symmetry": "B3u (∥ a)", "relative_intensity": 6, "raman_active": false, "kinetic_energy": "P 69%, N 31%"}, {"frequency_cm-1": 698, "symmetry": "B2g", "relative_intensity": null, "raman_active": true, "kinetic_energy": "P 84%, N 16%"}, {"frequency_cm-1": 698, "symmetry": "B3g", "relative_intensity": null, "raman_active": true, "kinetic_energy": "P 81%, N 19%"}, {"frequency_cm-1": 713, "symmetry": "B1u (∥ c)", "relative_intensity": 6, "raman_active": false, "kinetic_energy": "N 57%, P 43%"}, {"frequency_cm-1": 719, "symmetry": "Ag", "relative_intensity": null, "raman_active": true, "kinetic_energy": "P 56%, N 44%"}, {"frequency_cm-1": 739, "symmetry": "B1g", "relative_intensity": null, "raman_active": true, "kinetic_energy": "P 67%, N 33%", "motion": "stretches P–N"}, {"frequency_cm-1": 748, "symmetry": "B2u (∥ b)", "relative_intensity": 2, "raman_active": false, "kinetic_energy": "P 69%, N 31%"}, {"frequency_cm-1": 748, "symmetry": "B3u (∥ a)", "relative_intensity": 0, "raman_active": false, "kinetic_energy": "N 55%, P 45%"}, {"frequency_cm-1": 757, "symmetry": "Au", "relative_intensity": null, "raman_active": false, "kinetic_energy": "P 63%, N 37%"}, {"frequency_cm-1": 758, "symmetry": "B3u (∥ a)", "relative_intensity": 3, "raman_active": false, "kinetic_energy": "P 67%, N 33%"}, {"frequency_cm-1": 782, "symmetry": "Ag", "relative_intensity": null, "raman_active": true, "kinetic_energy": "N 63%, P 37%", "motion": "stretches P–N"}, {"frequency_cm-1": 782, "symmetry": "B1u (∥ c)", "relative_intensity": 15, "raman_active": false, "kinetic_energy": "P 66%, N 34%"}, {"frequency_cm-1": 785, "symmetry": "B2u (∥ b)", "relative_intensity": 1, "raman_active": false, "kinetic_energy": "N 51%, P 49%", "motion": "stretches P–N"}, {"frequency_cm-1": 786, "symmetry": "Au", "relative_intensity": null, "raman_active": false, "kinetic_energy": "P 54%, N 46%", "motion": "stretches P–N"}, {"frequency_cm-1": 807, "symmetry": "B1g", "relative_intensity": null, "raman_active": true, "kinetic_energy": "N 84%, P 16%", "motion": "stretches P–N"}, {"frequency_cm-1": 807, "symmetry": "Au", "relative_intensity": null, "raman_active": false, "kinetic_energy": "N 79%, P 21%", "motion": "stretches P–N"}, {"frequency_cm-1": 811, "symmetry": "B1u (∥ c)", "relative_intensity": 41, "raman_active": false, "kinetic_energy": "N 74%, P 26%", "motion": "stretches P–N"}, {"frequency_cm-1": 817, "symmetry": "B2g", "relative_intensity": null, "raman_active": true, "kinetic_energy": "P 67%, N 33%"}, {"frequency_cm-1": 836, "symmetry": "B3g", "relative_intensity": null, "raman_active": true, "kinetic_energy": "N 67%, P 33%", "motion": "stretches P–N"}, {"frequency_cm-1": 838, "symmetry": "Ag", "relative_intensity": null, "raman_active": true, "kinetic_energy": "P 57%, N 43%", "motion": "stretches P–N"}, {"frequency_cm-1": 844, "symmetry": "B2g", "relative_intensity": null, "raman_active": true, "kinetic_energy": "N 68%, P 32%", "motion": "stretches P–N"}, {"frequency_cm-1": 849, "symmetry": "B3u (∥ a)", "relative_intensity": 0, "raman_active": false, "kinetic_energy": "P 72%, N 28%", "motion": "stretches P–N"}, {"frequency_cm-1": 856, "symmetry": "B1g", "relative_intensity": null, "raman_active": true, "kinetic_energy": "P 69%, N 31%", "motion": "stretches P–N"}, {"frequency_cm-1": 863, "symmetry": "Ag", "relative_intensity": null, "raman_active": true, "kinetic_energy": "P 67%, N 33%", "motion": "stretches P–N"}, {"frequency_cm-1": 867, "symmetry": "B1u (∥ c)", "relative_intensity": 0, "raman_active": false, "kinetic_energy": "P 68%, N 32%", "motion": "stretches P–N"}, {"frequency_cm-1": 878, "symmetry": "B2u (∥ b)", "relative_intensity": 0, "raman_active": false, "kinetic_energy": "N 78%, P 22%", "motion": "stretches P–N"}, {"frequency_cm-1": 882, "symmetry": "B3u (∥ a)", "relative_intensity": 56, "raman_active": false, "kinetic_energy": "N 79%, P 21%", "motion": "stretches P–N"}, {"frequency_cm-1": 903, "symmetry": "B2u (∥ b)", "relative_intensity": 24, "raman_active": false, "kinetic_energy": "N 81%, P 19%", "motion": "stretches P–N"}, {"frequency_cm-1": 911, "symmetry": "Ag", "relative_intensity": null, "raman_active": true, "kinetic_energy": "N 89%", "motion": "stretches P–N"}, {"frequency_cm-1": 911, "symmetry": "B1g", "relative_intensity": null, "raman_active": true, "kinetic_energy": "N 88%", "motion": "stretches P–N"}, {"frequency_cm-1": 917, "symmetry": "B3g", "relative_intensity": null, "raman_active": true, "kinetic_energy": "N 59%, P 41%", "motion": "stretches P–N"}, {"frequency_cm-1": 934, "symmetry": "Au", "relative_intensity": null, "raman_active": false, "kinetic_energy": "N 88%", "motion": "stretches P–N"}, {"frequency_cm-1": 936, "symmetry": "B2g", "relative_intensity": null, "raman_active": true, "kinetic_energy": "N 55%, P 45%", "motion": "stretches P–N"}, {"frequency_cm-1": 937, "symmetry": "B3u (∥ a)", "relative_intensity": 15, "raman_active": false, "kinetic_energy": "N 80%, P 20%", "motion": "stretches P–N"}, {"frequency_cm-1": 939, "symmetry": "B1u (∥ c)", "relative_intensity": 6, "raman_active": false, "kinetic_energy": "N 85%", "motion": "stretches P–N"}, {"frequency_cm-1": 957, "symmetry": "B3g", "relative_intensity": null, "raman_active": true, "kinetic_energy": "N 73%, P 27%", "motion": "stretches P–N"}, {"frequency_cm-1": 1011, "symmetry": "B2g", "relative_intensity": null, "raman_active": true, "kinetic_energy": "N 72%, P 28%", "motion": "stretches P–N"}, {"frequency_cm-1": 1180, "symmetry": "B3g", "relative_intensity": null, "raman_active": true, "kinetic_energy": "N 84%, P 16%", "motion": "stretches P–N"}, {"frequency_cm-1": 1183, "symmetry": "Au", "relative_intensity": null, "raman_active": false, "kinetic_energy": "N 80%, P 20%", "motion": "stretches P–N"}, {"frequency_cm-1": 1184, "symmetry": "B2u (∥ b)", "relative_intensity": 100, "raman_active": false, "kinetic_energy": "N 80%, P 20%", "motion": "stretches P–N"}, {"frequency_cm-1": 1193, "symmetry": "B1g", "relative_intensity": null, "raman_active": true, "kinetic_energy": "N 81%, P 19%", "motion": "stretches P–N"}, {"frequency_cm-1": 1195, "symmetry": "B2g", "relative_intensity": null, "raman_active": true, "kinetic_energy": "N 80%, P 20%", "motion": "stretches P–N"}, {"frequency_cm-1": 1196, "symmetry": "Ag", "relative_intensity": null, "raman_active": true, "kinetic_energy": "N 81%, P 19%", "motion": "stretches P–N"}, {"frequency_cm-1": 1200, "symmetry": "B3g", "relative_intensity": null, "raman_active": true, "kinetic_energy": "N 85%", "motion": "stretches P–N"}, {"frequency_cm-1": 1212, "symmetry": "B2u (∥ b)", "relative_intensity": 4, "raman_active": false, "kinetic_energy": "N 87%", "motion": "stretches P–N"}, {"frequency_cm-1": 1213, "symmetry": "B3u (∥ a)", "relative_intensity": 33, "raman_active": false, "kinetic_energy": "N 87%", "motion": "stretches P–N"}, {"frequency_cm-1": 1227, "symmetry": "B1g", "relative_intensity": null, "raman_active": true, "kinetic_energy": "N 93%", "motion": "stretches P–N"}, {"frequency_cm-1": 1245, "symmetry": "Ag", "relative_intensity": null, "raman_active": true, "kinetic_energy": "N 88%", "motion": "stretches P–N"}, {"frequency_cm-1": 1248, "symmetry": "B2g", "relative_intensity": null, "raman_active": true, "kinetic_energy": "N 88%", "motion": "stretches P–N"}, {"frequency_cm-1": 1255, "symmetry": "Au", "relative_intensity": null, "raman_active": false, "kinetic_energy": "N 83%, P 17%", "motion": "stretches P–N"}, {"frequency_cm-1": 1261, "symmetry": "B1u (∥ c)", "relative_intensity": 40, "raman_active": false, "kinetic_energy": "N 81%, P 19%", "motion": "stretches P–N"}, {"frequency_cm-1": 1299, "symmetry": "B3g", "relative_intensity": null, "raman_active": true, "kinetic_energy": "N 86%", "motion": "stretches P–N"}, {"frequency_cm-1": 1320, "symmetry": "B2u (∥ b)", "relative_intensity": 0, "raman_active": false, "kinetic_energy": "N 83%, P 17%", "motion": "stretches P–N"}, {"frequency_cm-1": 1337, "symmetry": "B3u (∥ a)", "relative_intensity": 9, "raman_active": false, "kinetic_energy": "N 75%, P 25%", "motion": "stretches P–N"}, {"frequency_cm-1": 1345, "symmetry": "B1u (∥ c)", "relative_intensity": 0, "raman_active": false, "kinetic_energy": "N 78%, P 22%", "motion": "stretches P–N"}, {"frequency_cm-1": 1349, "symmetry": "Au", "relative_intensity": null, "raman_active": false, "kinetic_energy": "N 82%, P 18%", "motion": "stretches P–N"}, {"frequency_cm-1": 1350, "symmetry": "B1g", "relative_intensity": null, "raman_active": true, "kinetic_energy": "N 79%, P 21%", "motion": "stretches P–N"}]}, "ground_state": {"method": "r²SCAN", "program": "dft", "energy_above_hull_meV_per_atom": 0, "magnetic_order": "none"}, "notes_on_the_results": {"notes": ["The Born charges, as means over directions and each element's atoms, are 1.29 for Rb, 4.07 for P and −2.51 for N. A line's dipole needn't follow from the mean Born charges, since their principal values run from 3.20 to 5.05 for P and from −4.79 to −1.32 for N.", "The remaining notes are on the crystal's structure and ground state.", "Learned potentials relaxed some other structures of this formula and put them higher, and DFT didn't calculate them, so one may still be lower."]}, "run_times": {"this_property": ["r²SCAN DFPT Γ-point phonons, permittivity and Born charges with their ground state (48 atoms, 16 k-points, further k-points of its own for the field's response): 2.0 min on 16 vCPUs (Intel Xeon)."]}}